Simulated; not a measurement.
{"material": "Ni₂Si on ZnO(000-1)", "family": "contacts to zinc oxide and gallium oxide", "design": {"semiconductor": "ZnO", "face": "(000-1)", "contact": "Ni2Si"}, "name": "Ni₂Si on ZnO(000-1)", "semiconductor": "ZnO", "semiconductor_face": "(000-1)", "contact": "Ni2Si", "contact_structure": "Co₂Si type", "contact_space_group": "Pnma", "spin": "none, so any magnetic order is left out", "terminating_element": null, "segregated_element": null, "method": "Periodic cells of alternating semiconductor and contact, each with two interfaces and its own orientation of the contact, which takes the strain. The learned potential PET-MAD chose each cell's endings and arrangement. Our DFT code then relaxed all but the semiconductor's middle in r²SCAN (PAW, 480 eV). A barrier joins r²SCAN's Fermi level to the bulk's HSE06 band edges through the electrostatic potential in that middle, with spin–orbit coupling in the valence edge. It is the named face's, and the interface energy is the mean of that face's and the opposite one's. The interface energy is against the bulk semiconductor and the strained contact, whose strain energy is the learned potential's, at the chemical potentials given, which are in the middle of any range that is left free, and against the pure element for any added atoms. That with no reservoir has each cell at the potentials that favour it least, of those that the two crystals allow. A relaxation has settled once its forces are under 0.12 eV/Å and the next step promises under 0.03 eV, or once they are under 0.35 eV/Å and two steps have gained under 0.03 eV.", "check_against_measurements": {"summary": "This method failed its comparison with measurements on such contacts. Against published electron barriers of 28 contacts on ZnO and β-Ga₂O₃, it was 0.57 eV off (root mean square), and 0.28 eV too low on average. The difference between two contacts was 0.75 eV off, which is worse than the 0.25 eV of predicting none, as it makes barriers vary with the metal far more than measured ones do. Compounds and interface energies are unchecked. That comparison came before the search was made to favour stoichiometric faces, and a rerun of most of its cases was still worse than predicting none. The calculated gaps of ZnO and β-Ga₂O₃ are only 2.50 and 4.19 eV, against a measured 3.35 (as quoted in Allen's thesis, University of Canterbury, 2008) and 4.88 (as quoted by Mock et al., Physical Review B 96, 245205, 2017), so hole barriers are probably too low. So these values are this method's, and aren't known to be a real contact's.", "properties": {}}, "notes": ["with one cell, the barrier is that of the arrangement found, and another search could give a different one", "on this polar face the barrier is rough, as the potential's slope in the semiconductor's middle is followed in a straight line to the face", "every interface is clean and at 0 K; the search lets the outer 3 to 4 Å of each crystal mix, which for a reactive metal can take up most or all of the contact, as that may be only 11 Å thick", "the search is short and can miss the lowest arrangement, and the barriers have no image lowering or band bending", "the k-mesh is shifted to leave out the zone's centre, so states at a band's very edge aren't sampled; a negative barrier means that the Fermi level lies in the band, and its size is rough", "VASP supplied the band edges' small steps from the k-mesh to the true extrema, and the spin–orbit shift", "in choosing the cells, any more or less O than a stoichiometric face has was priced at whichever end of the semiconductor's range of chemical potentials favours it least", "the search could add or remove outer atoms, so the element that meets the contact needn't be the one that usually ends this face"], "caution": "Some of these results are doubtful; see the notes after them.", "electron_barrier_eV": 0.29, "hole_barrier_eV": 2.21, "hse06_band_gap_eV": 2.5, "interface_energy_J_per_m2": 1.62, "interface_energy_with_no_reservoir_J_per_m2": 2.02, "values_are": "means over the cells", "cells_without_a_result": 0, "barrier_standard_error_eV": 0.27, "barrier_standard_error_is": "from the 0.27 eV by which such a contact's cells usually scatter", "chemical_potentials_against_the_elements_eV": {"Zn": -1.64, "O": -1.64, "Ni": -0.4, "Si": -0.79}, "cells": [{"contact_face": "(001)", "contact_strains_percent": [5.3, -5.5], "area_angstrom2": 72.7, "formula": "Ni77O72Si41Zn71", "electron_barrier_eV": 0.29, "hole_barrier_eV": 2.21, "interface_energy_J_per_m2": 1.62, "rough_electron_barrier_at_the_opposite_face_eV": 0.05, "k_mesh": [4, 2, 1], "largest_force_eV_per_angstrom": 0.064, "relaxation_settled": true, "thickest_mixed_layer_angstrom": 1.3, "contact_atoms": 118, "contact_atoms_over_3.6_angstrom_from_the_semiconductors": 86, "structure_from_the_learned_potential": {"lattice_angstrom": [[-3.239, 5.61, 0.0], [-8.097, -8.415, 0.0], [-2.521, -5.6, 41.118]], "species": ["Ni", "Ni", "Ni", "Ni", "Si", "Si", "Si", "Si", "Ni", "Ni", "Ni", "Ni", "Ni", "Ni", "Ni", "Si", "Ni", "Si", "Si", "Si", "Ni", "Ni", "Ni", "Ni", "Ni", "Zn", "Zn", "Si", "Zn", "Zn", "Zn", "O", "O", "Zn", "O", "O", "O", "O", "Zn", "O", "O", "Zn", "O", "Zn", "Zn", "Zn", "Zn", "Zn", "Zn", "O", "O", "O", "O", "O", "O", "O", "Zn", "Zn", "Zn", "Zn", "Zn", "Zn", "Zn", "Zn", "Zn", "Zn", "O", "O", "O", "O", "O", "O", "O", "O", "Zn", "Zn", "Zn", "Zn", "Zn", "Zn", "Zn", "Zn", "O", "O", "O", "O", "O", "O", "O", "O", "Zn", "Zn", "Zn", "Zn", "Zn", "Zn", "Zn", "Zn", "O", "O", "O", "O", "O", "O", "O", "O", "Zn", "Zn", "Zn", "Zn", "Zn", "Zn", "Zn", "Zn", "O", "O", "O", "O", "O", "O", "O", "O", "Zn", "Zn", "Zn", "Zn", "Zn", "Zn", "Zn", "Zn", "O", "O", "O", "O", "O", "O", "O", "O", "Zn", "Zn", "Zn", "Zn", "Zn", "Zn", "Zn", "Zn", "O", "O", "O", "O", "O", "O", "O", "O", "Zn", "Zn", "Zn", "Zn", "O", "Zn", "Zn", "Zn", "O", "O", "O", "O", "O", "O", "O", "Si", "Si", "Si", "Si", "Ni", "Ni", "Ni", "Ni", "Ni", "Ni", "Ni", "Ni", "Si", "Si", "Si", "Si", "Ni", "Ni", "Ni", "Ni", "Ni", "Ni", "Ni", "Ni", "Si", "Si", "Si", "Si", "Ni", "Ni", "Ni", "Ni", "Ni", "Ni", "Ni", "Ni", "Si", "Si", "Si", "Si", "Ni", "Ni", "Ni", "Ni", "Ni", "Ni", "Ni", "Ni", "Si", "Si", "Si", "Si", "Ni", "Ni", "Ni", "Ni", "Ni", "Ni", "Ni", "Ni", "Si", "Si", "Si", "Si", "Ni", "Ni", "Ni", "Ni", "Ni", "Ni", "Ni", "Ni", "Si", "Si", "Si", "Si", "Ni", "Ni", "Ni", "Ni", "Ni", "Ni", "Ni", "Ni", "Si", "Si", "Si", "Si", "Ni", "Ni", "Ni", "Ni"], "cartesian_positions_angstrom": [[-5.573, 3.34, -15.634], [-6.806, -0.28, -15.581], [-1.121, 1.161, -15.577], [-8.017, -3.658, -15.726], [-3.768, 4.661, -14.788], [-6.247, -2.538, -14.784], [-7.569, -5.708, -14.775], [-5.172, 1.092, -14.795], [-9.852, -4.963, -14.779], [-8.8, -1.111, -14.431], [-4.147, -3.528, -14.401], [-3.13, 0.224, -14.416], [-3.992, 2.684, -13.713], [-5.124, -0.992, -13.57], [-7.736, -7.542, -13.484], [-2.949, -1.916, -13.431], [-6.057, -4.413, -13.165], [-8.982, -3.172, -13.661], [-7.246, 0.018, -13.238], [-1.868, 1.773, -13.206], [-7.166, -2.219, -12.664], [-1.475, -0.45, -12.774], [-8.283, -5.131, -12.651], [-5.78, 1.494, -12.525], [-2.519, 4.144, -12.569], [-9.442, -0.87, -11.875], [-4.588, -2.323, -11.547], [-6.463, -4.078, -10.824], [-4.752, 3.205, -11.044], [-3.207, 0.144, -11.039], [-8.253, -8.293, -10.822], [-6.291, -2.443, -10.393], [-4.834, 1.169, -10.555], [-6.571, 0.065, -10.61], [-5.143, -4.789, -10.161], [-3.22, 3.824, -9.953], [-3.26, -1.703, -10.229], [-9.789, -1.858, -10.154], [-9.851, -5.666, -10.717], [-7.823, -4.526, -9.957], [-1.7, 0.995, -9.978], [-8.923, -3.286, -11.092], [-6.409, -0.093, -8.536], [-4.783, 1.014, -8.412], [-4.847, -4.737, -8.174], [-3.258, -1.847, -8.277], [-3.248, 3.776, -8.014], [-9.696, -1.843, -8.192], [-1.624, 0.945, -8.026], [-9.698, -5.578, -7.462], [-8.054, -2.754, -7.541], [-4.908, 2.786, -7.577], [-3.308, 0.015, -7.572], [-4.82, -2.866, -7.582], [-3.211, 5.66, -7.469], [-6.423, -5.623, -7.461], [-6.424, -2.028, -8.343], [-8.056, -4.676, -7.992], [-8.1, -2.796, -5.562], [-6.469, -0.005, -5.259], [-4.88, 2.819, -5.585], [-6.484, -5.624, -5.5], [-4.832, -2.795, -5.604], [-3.245, -0.005, -5.585], [-9.723, -5.602, -5.477], [0.005, 0.014, -5.493], [-9.697, -1.873, -4.9], [-4.846, -4.66, -4.943], [-3.248, -1.861, -4.931], [-8.087, -4.655, -4.918], [-6.455, -1.88, -4.951], [-4.856, 0.949, -4.945], [-3.268, 3.738, -4.923], [-1.642, 0.929, -4.92], [-9.716, -1.87, -2.929], [-4.858, -4.675, -2.929], [-3.239, -1.87, -2.929], [-8.097, -4.675, -2.929], [-6.478, -1.87, -2.929], [-4.858, 0.935, -2.929], [-3.239, 3.74, -2.929], [-1.619, 0.935, -2.929], [-8.097, -2.805, -2.296], [-6.478, 0.0, -2.296], [-4.858, 2.805, -2.296], [-6.478, -5.61, -2.296], [-4.858, -2.805, -2.296], [-3.239, 0.0, -2.296], [-9.716, -5.61, -2.296], [0.0, 0.0, -2.296], [-8.097, -2.805, -0.316], [-6.478, 0.0, -0.316], [-4.858, 2.805, -0.316], [-6.478, -5.61, -0.316], [-4.858, -2.805, -0.316], [-3.239, 0.0, -0.316], [-9.716, -5.61, -0.316], [0.0, 0.0, -0.316], [-9.716, -1.87, 0.316], [-4.858, -4.675, 0.316], [-3.239, -1.87, 0.316], [-8.097, -4.675, 0.316], [-6.478, -1.87, 0.316], [-4.858, 0.935, 0.316], [-3.239, 3.74, 0.316], [-1.619, 0.935, 0.316], [-9.716, -1.87, 2.296], [-4.858, -4.675, 2.296], [-3.239, -1.87, 2.296], [-8.097, -4.675, 2.296], [-6.478, -1.87, 2.296], [-4.858, 0.935, 2.296], [-3.239, 3.74, 2.296], [-1.619, 0.935, 2.296], [-8.097, -2.805, 2.929], [-6.478, 0.0, 2.929], [-4.858, 2.805, 2.929], [-6.478, -5.61, 2.929], [-4.858, -2.805, 2.929], [-3.239, 0.0, 2.929], [-9.716, -5.61, 2.929], [0.0, 0.0, 2.929], [-8.088, -2.816, 4.894], [-6.483, 0.003, 4.903], [-4.868, 2.802, 4.937], [-6.474, -5.605, 4.893], [-4.855, -2.797, 4.897], [-3.243, -0.012, 4.892], [-9.714, -5.62, 4.894], [-0.009, -0.014, 4.905], [-9.708, -1.869, 5.506], [-4.867, -4.666, 5.561], [-3.264, -1.861, 5.556], [-8.092, -4.681, 5.554], [-6.481, -1.872, 5.551], [-4.857, 0.908, 5.519], [-3.217, 3.733, 5.518], [-1.629, 0.931, 5.555], [-9.7, -1.884, 7.447], [-6.442, -1.846, 7.504], [-8.096, -4.695, 7.508], [-4.875, -4.646, 7.516], [-1.667, 0.916, 7.509], [-4.826, 0.95, 7.5], [-3.267, 3.662, 7.507], [-3.224, -1.882, 7.552], [-4.882, 2.782, 7.955], [-3.237, 5.599, 8.029], [-6.48, 0.022, 8.131], [-8.067, -2.804, 8.135], [-6.481, -5.64, 8.166], [-9.678, -5.631, 8.216], [-4.877, -2.792, 8.263], [-3.251, -0.016, 8.289], [-3.235, 5.452, 9.929], [-6.439, 0.325, 10.031], [-8.047, -2.682, 10.056], [-6.467, -5.821, 10.098], [-3.472, 3.551, 10.314], [-1.664, 2.794, 10.162], [-4.82, -2.876, 10.205], [-3.275, -0.016, 10.234], [-4.819, 1.262, 10.695], [-9.771, -2.097, 10.691], [-4.94, -4.755, 10.722], [-6.459, -1.598, 10.743], [-8.072, -4.583, 10.786], [-2.982, -2.028, 10.796], [-1.54, 0.875, 10.861], [-4.714, 2.87, 11.164], [-6.096, -1.334, 12.394], [-7.6, -4.479, 12.419], [-1.031, 0.566, 12.5], [-10.197, -2.991, 12.522], [-5.497, -5.379, 12.569], [-3.985, -2.072, 12.642], [-3.159, 1.724, 12.802], [-4.239, 4.016, 13.26], [-5.228, 0.554, 13.352], [-7.847, -6.32, 13.571], [-6.176, -3.141, 13.564], [-2.033, 3.367, 13.732], [-9.037, -1.649, 13.829], [-3.087, -0.39, 13.8], [-4.119, -4.086, 13.797], [-8.382, -3.805, 14.433], [-7.109, -0.715, 14.366], [-1.558, 1.044, 14.715], [-2.689, -2.611, 14.71], [-10.705, -2.965, 14.985], [-4.881, -1.565, 15.013], [-6.138, -5.147, 15.047], [-3.763, 1.97, 15.085], [-6.603, -2.866, 15.811], [-5.453, 0.623, 15.693], [-7.846, -6.396, 15.92], [-4.216, 4.104, 15.836], [-4.29, -3.939, 16.106], [-3.05, -0.379, 16.1], [-8.723, -1.813, 16.096], [-1.851, 3.21, 16.038], [-7.81, -4.383, 16.96], [-6.575, -0.887, 16.951], [-0.876, 0.408, 17.048], [-5.336, 2.495, 17.062], [-5.435, -5.475, 17.314], [-4.177, -1.973, 17.25], [-9.908, -3.332, 17.289], [-2.953, 1.566, 17.244], [-5.893, -3.278, 18.048], [-4.658, 0.191, 18.055], [-7.106, -6.802, 18.117], [-3.452, 3.692, 18.106], [-6.903, 1.244, 18.55], [-2.43, -0.867, 18.518], [-8.112, -2.22, 18.531], [-9.32, -5.754, 18.482], [-7.656, -4.4, 19.294], [-6.404, -0.912, 19.299], [-0.771, 0.506, 19.358], [-5.221, 2.605, 19.364], [-5.576, -5.478, 19.615], [-4.33, -2.015, 19.565], [-10.005, -3.401, 19.6], [-3.118, 1.51, 19.562], [-6.49, -2.861, 20.493], [-5.271, 0.659, 20.51], [-7.721, -6.324, 20.529], [-4.072, 4.178, 20.545], [-4.395, -3.937, 20.793], [-3.168, -0.436, 20.726], [-8.866, -1.825, 20.778], [-1.968, 3.072, 20.76], [-8.394, -3.992, 21.569], [-7.168, -0.505, 21.559], [-1.508, 0.936, 21.583], [-2.726, -2.581, 21.616], [-6.158, -5.058, 22.068], [-4.955, -1.543, 21.967], [-10.624, -2.938, 22.041], [-3.735, 1.991, 22.007], [-6.638, -2.889, 22.807], [-5.372, 0.595, 22.828], [-7.85, -6.389, 22.845], [-4.201, 4.118, 22.873], [-4.216, -3.978, 23.098], [-3.076, -0.328, 23.024], [-8.716, -1.8, 23.093], [-1.86, 3.138, 23.101], [-7.818, -4.452, 24.01], [-6.521, -0.957, 24.02], [-0.88, 0.448, 24.021], [-5.308, 2.508, 24.047], [-5.374, -5.511, 24.341], [-4.205, -1.962, 24.11], [-9.875, -3.348, 24.325], [-2.99, 1.563, 24.295], [-5.885, -3.353, 24.989], [-4.625, 0.204, 25.151], [-7.078, -6.793, 25.094], [-3.452, 3.748, 25.17]]}, "structure_relaxed_in_r2scan": {"lattice_angstrom": [[-3.239, 5.61, 0.0], [-8.097, -8.415, 0.0], [-2.485, -5.506, 41.188]], "species": ["Ni", "Ni", "Ni", "Ni", "Si", "Si", "Si", "Si", "Ni", "Ni", "Ni", "Ni", "Ni", "Ni", "Ni", "Si", "Ni", "Si", "Si", "Si", "Ni", "Ni", "Ni", "Ni", "Ni", "Zn", "Zn", "Si", "Zn", "Zn", "Zn", "O", "O", "Zn", "O", "O", "O", "O", "Zn", "O", "O", "Zn", "O", "Zn", "Zn", "Zn", "Zn", "Zn", "Zn", "O", "O", "O", "O", "O", "O", "O", "Zn", "Zn", "Zn", "Zn", "Zn", "Zn", "Zn", "Zn", "Zn", "Zn", "O", "O", "O", "O", "O", "O", "O", "O", "Zn", "Zn", "Zn", "Zn", "Zn", "Zn", "Zn", "Zn", "O", "O", "O", "O", "O", "O", "O", "O", "Zn", "Zn", "Zn", "Zn", "Zn", "Zn", "Zn", "Zn", "O", "O", "O", "O", "O", "O", "O", "O", "Zn", "Zn", "Zn", "Zn", "Zn", "Zn", "Zn", "Zn", "O", "O", "O", "O", "O", "O", "O", "O", "Zn", "Zn", "Zn", "Zn", "Zn", "Zn", "Zn", "Zn", "O", "O", "O", "O", "O", "O", "O", "O", "Zn", "Zn", "Zn", "Zn", "Zn", "Zn", "Zn", "Zn", "O", "O", "O", "O", "O", "O", "O", "O", "Zn", "Zn", "Zn", "Zn", "O", "Zn", "Zn", "Zn", "O", "O", "O", "O", "O", "O", "O", "Si", "Si", "Si", "Si", "Ni", "Ni", "Ni", "Ni", "Ni", "Ni", "Ni", "Ni", "Si", "Si", "Si", "Si", "Ni", "Ni", "Ni", "Ni", "Ni", "Ni", "Ni", "Ni", "Si", "Si", "Si", "Si", "Ni", "Ni", "Ni", "Ni", "Ni", "Ni", "Ni", "Ni", "Si", "Si", "Si", "Si", "Ni", "Ni", "Ni", "Ni", "Ni", "Ni", "Ni", "Ni", "Si", "Si", "Si", "Si", "Ni", "Ni", "Ni", "Ni", "Ni", "Ni", "Ni", "Ni", "Si", "Si", "Si", "Si", "Ni", "Ni", "Ni", "Ni", "Ni", "Ni", "Ni", "Ni", "Si", "Si", "Si", "Si", "Ni", "Ni", "Ni", "Ni", "Ni", "Ni", "Ni", "Ni", "Si", "Si", "Si", "Si", "Ni", "Ni", "Ni", "Ni"], "cartesian_positions_angstrom": [[-5.641, 3.373, -15.635], [-6.887, -0.326, -15.596], [-1.208, 1.101, -15.623], [-8.01, -3.612, -15.477], [-3.812, 4.574, -14.821], [-6.192, -2.391, -14.738], [-7.672, -5.805, -14.924], [-5.27, 1.168, -14.941], [-9.934, -5.036, -14.745], [-8.95, -1.135, -14.517], [-4.319, -3.609, -14.782], [-3.237, 0.309, -14.538], [-4.067, 2.591, -13.666], [-5.379, -0.482, -13.324], [-7.946, -7.606, -13.505], [-3.564, -1.725, -13.695], [-6.13, -4.2, -13.018], [-9.185, -3.144, -13.58], [-7.52, 0.198, -13.355], [-1.988, 1.677, -13.168], [-7.314, -2.02, -12.817], [-1.694, -0.686, -12.85], [-8.34, -5.16, -12.805], [-6.179, 1.968, -12.856], [-2.61, 4.053, -12.528], [-9.582, -0.87, -11.978], [-4.702, -2.035, -11.488], [-6.232, -4.125, -10.681], [-4.773, 2.932, -11.035], [-3.157, 0.142, -10.799], [-8.272, -8.391, -10.885], [-6.113, -2.543, -10.157], [-4.805, 1.02, -10.152], [-6.405, 0.339, -11.058], [-4.914, -4.92, -10.059], [-3.204, 3.742, -10.039], [-3.17, -1.744, -10.205], [-9.772, -1.948, -10.249], [-9.71, -5.656, -10.721], [-7.682, -4.591, -9.966], [-1.587, 1.013, -9.962], [-8.72, -3.294, -11.13], [-6.379, -0.105, -7.589], [-4.8, 0.953, -8.18], [-4.773, -4.748, -8.078], [-3.211, -1.881, -8.244], [-3.222, 3.759, -8.086], [-9.668, -1.837, -8.276], [-1.577, 0.938, -8.006], [-9.666, -5.573, -7.48], [-8.052, -2.758, -7.547], [-4.847, 2.806, -7.512], [-3.215, -0.022, -7.511], [-4.762, -2.871, -7.509], [-3.156, 5.637, -7.499], [-6.412, -5.648, -7.465], [-6.372, -1.976, -8.223], [-8.018, -4.667, -7.997], [-8.071, -2.783, -5.562], [-6.432, -0.037, -5.581], [-4.856, 2.799, -5.54], [-6.442, -5.628, -5.498], [-4.82, -2.824, -5.538], [-3.23, -0.014, -5.536], [-9.698, -5.598, -5.495], [0.036, 0.004, -5.527], [-9.685, -1.884, -4.889], [-4.802, -4.701, -4.916], [-3.221, -1.872, -4.896], [-8.063, -4.66, -4.913], [-6.441, -1.889, -4.913], [-4.846, 0.928, -4.914], [-3.233, 3.74, -4.906], [-1.602, 0.933, -4.913], [-9.716, -1.87, -2.929], [-4.858, -4.675, -2.929], [-3.239, -1.87, -2.929], [-8.097, -4.675, -2.929], [-6.478, -1.87, -2.929], [-4.858, 0.935, -2.929], [-3.239, 3.74, -2.929], [-1.619, 0.935, -2.929], [-8.097, -2.805, -2.296], [-6.478, 0.0, -2.296], [-4.858, 2.805, -2.296], [-6.478, -5.61, -2.296], [-4.858, -2.805, -2.296], [-3.239, 0.0, -2.296], [-9.716, -5.61, -2.296], [0.0, 0.0, -2.296], [-8.097, -2.805, -0.316], [-6.478, 0.0, -0.316], [-4.858, 2.805, -0.316], [-6.478, -5.61, -0.316], [-4.858, -2.805, -0.316], [-3.239, 0.0, -0.316], [-9.716, -5.61, -0.316], [0.0, 0.0, -0.316], [-9.716, -1.87, 0.316], [-4.858, -4.675, 0.316], [-3.239, -1.87, 0.316], [-8.097, -4.675, 0.316], [-6.478, -1.87, 0.316], [-4.858, 0.935, 0.316], [-3.239, 3.74, 0.316], [-1.619, 0.935, 0.316], [-9.716, -1.87, 2.296], [-4.858, -4.675, 2.296], [-3.239, -1.87, 2.296], [-8.097, -4.675, 2.296], [-6.478, -1.87, 2.296], [-4.858, 0.935, 2.296], [-3.239, 3.74, 2.296], [-1.619, 0.935, 2.296], [-8.097, -2.805, 2.929], [-6.478, 0.0, 2.929], [-4.858, 2.805, 2.929], [-6.478, -5.61, 2.929], [-4.858, -2.805, 2.929], [-3.239, 0.0, 2.929], [-9.716, -5.61, 2.929], [0.0, 0.0, 2.929], [-8.082, -2.82, 4.9], [-6.48, 0.0, 4.911], [-4.863, 2.798, 4.959], [-6.463, -5.607, 4.897], [-4.849, -2.801, 4.9], [-3.237, -0.018, 4.894], [-9.708, -5.626, 4.896], [-0.002, -0.018, 4.911], [-9.702, -1.871, 5.497], [-4.862, -4.667, 5.563], [-3.263, -1.864, 5.547], [-8.085, -4.688, 5.538], [-6.475, -1.877, 5.542], [-4.85, 0.898, 5.505], [-3.205, 3.731, 5.506], [-1.624, 0.926, 5.545], [-9.688, -1.889, 7.449], [-6.422, -1.853, 7.505], [-8.075, -4.705, 7.498], [-4.865, -4.645, 7.534], [-1.651, 0.906, 7.508], [-4.808, 0.931, 7.502], [-3.24, 3.653, 7.512], [-3.219, -1.89, 7.562], [-4.866, 2.773, 7.877], [-3.223, 5.588, 8.011], [-6.468, 0.014, 8.112], [-8.051, -2.816, 8.105], [-6.469, -5.65, 8.161], [-9.653, -5.643, 8.204], [-4.866, -2.795, 8.279], [-3.232, -0.026, 8.279], [-3.223, 5.445, 9.922], [-6.434, 0.323, 10.022], [-8.058, -2.69, 10.027], [-6.459, -5.824, 10.108], [-3.455, 3.539, 10.272], [-1.651, 2.786, 10.158], [-4.798, -2.867, 10.246], [-3.257, -0.029, 10.242], [-4.804, 1.253, 10.628], [-9.767, -2.101, 10.668], [-4.93, -4.759, 10.707], [-6.495, -1.606, 10.729], [-8.063, -4.57, 10.789], [-2.941, -2.026, 10.765], [-1.505, 0.873, 10.831], [-4.687, 2.852, 11.143], [-6.138, -1.368, 12.379], [-7.599, -4.502, 12.428], [-1.069, 0.579, 12.491], [-10.237, -3.039, 12.572], [-5.523, -5.409, 12.606], [-4.053, -2.038, 12.689], [-3.229, 1.731, 12.887], [-4.237, 4.017, 13.238], [-5.225, 0.463, 13.377], [-7.833, -6.341, 13.557], [-6.163, -3.166, 13.582], [-2.064, 3.353, 13.764], [-9.053, -1.669, 13.828], [-3.067, -0.404, 13.811], [-4.104, -4.103, 13.76], [-8.395, -3.805, 14.405], [-7.119, -0.753, 14.352], [-1.568, 1.09, 14.706], [-2.676, -2.635, 14.654], [-10.697, -2.95, 15.03], [-4.878, -1.506, 15.086], [-6.157, -5.157, 15.085], [-3.783, 1.858, 15.241], [-6.636, -2.835, 15.797], [-5.608, 0.7, 15.68], [-7.906, -6.366, 15.912], [-4.189, 4.053, 15.768], [-4.378, -3.844, 16.094], [-2.949, -0.464, 16.116], [-8.737, -1.804, 16.11], [-1.869, 3.221, 16.051], [-7.811, -4.363, 16.957], [-6.594, -0.861, 16.949], [-0.806, 0.34, 17.045], [-5.461, 2.618, 17.054], [-5.414, -5.453, 17.332], [-4.235, -1.897, 17.308], [-9.872, -3.345, 17.328], [-2.809, 1.487, 17.299], [-5.911, -3.252, 18.045], [-4.671, 0.31, 17.953], [-7.108, -6.776, 18.082], [-3.459, 3.64, 18.044], [-6.924, 1.279, 18.586], [-2.44, -0.828, 18.579], [-8.122, -2.185, 18.575], [-9.31, -5.725, 18.533], [-7.635, -4.379, 19.286], [-6.37, -0.901, 19.254], [-0.745, 0.52, 19.352], [-5.165, 2.571, 19.324], [-5.591, -5.446, 19.628], [-4.333, -1.963, 19.609], [-10.015, -3.388, 19.604], [-3.09, 1.494, 19.601], [-6.5, -2.83, 20.497], [-5.254, 0.624, 20.488], [-7.754, -6.291, 20.532], [-4.076, 4.174, 20.503], [-4.447, -3.906, 20.818], [-3.198, -0.418, 20.838], [-8.925, -1.784, 20.791], [-2.011, 3.092, 20.796], [-8.411, -3.964, 21.54], [-7.169, -0.503, 21.514], [-1.51, 0.918, 21.587], [-2.72, -2.607, 21.538], [-6.175, -5.026, 22.09], [-4.932, -1.568, 22.071], [-10.633, -2.926, 22.037], [-3.73, 1.975, 22.059], [-6.693, -2.835, 22.79], [-5.397, 0.598, 22.795], [-7.86, -6.39, 22.852], [-4.245, 4.157, 22.805], [-4.22, -3.968, 23.11], [-3.051, -0.367, 23.152], [-8.729, -1.747, 23.095], [-1.837, 3.098, 23.111], [-7.816, -4.428, 23.986], [-6.551, -0.903, 24.024], [-0.879, 0.46, 24.075], [-5.336, 2.53, 23.981], [-5.404, -5.462, 24.339], [-4.146, -1.981, 24.231], [-9.879, -3.328, 24.194], [-2.976, 1.557, 24.34], [-5.936, -3.249, 24.98], [-4.654, 0.211, 25.14], [-7.113, -6.746, 25.144], [-3.528, 3.739, 25.039]]}}], "notes_on_the_results": {"notes": ["at electron barriers under 0.37 eV the Fermi level is inside r²SCAN's own conduction band, whose electrons may hold the barrier up", "the search could add or remove atoms at the chemical potentials given, as if from a reservoir, and the interface energy includes what that gained; had the two crystals been their only source, with pure elements left over, the same cells would give 2.02 J/m², or less if those elements reacted in turn"]}, "run_times": ["structure search with the learned potential PET-MAD (261 atoms): 1,431 s on 16 vCPUs (AMD EPYC).", "r²SCAN relaxation in our DFT code (261 atoms): 1,259 s on 16 vCPUs (Intel Xeon).", "r²SCAN single point in our DFT code (261 atoms): 534 s on 60 vCPUs (AMD EPYC)."]}